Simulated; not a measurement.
{"material": "amorphous In₄₀Zn₃₇Zr₂₃ oxide", "nominal_atomic_percent": {"In": 16.46, "O": 58.85, "Zn": 15.23, "Zr": 9.47}, "how_its_cells_were_made": "The learned potential PET-MAD-S 1.6 cooled 6 melts of about 98 atoms (starting temperature 3800 to 4200 K) at 84 to 250 K/ps, with its pressure corrected to DFT's, to 45% of their starting temperature, and then to 300 K in a few ps. VASP, in r²SCAN+rVV10 without spin, then relaxed each glass's atoms and volume at 0 K. Springs kept the hot anions from pairing. So fast a quench leaves more disorder than a real glass has, and the composition may really crystallise or unmix.", "cells": 6, "density": {"method": "The volume that VASP's r²SCAN+rVV10 gave after the learned potential's quench.", "known_error": "It was 4% from the measured density (root mean square) in 45 oxide glasses and dense films.", "g_per_cm3": 6.02}, "thermal_conductivity": {"method": "Calculated by the harmonic theory of Allen and Feldman, in r²SCAN+rVV10 without spin, by our plane-wave PAW DFT code. That relaxed each cell's atoms again at its volume, to 0.003 eV/Å, and found its force constants by perturbation theory, at 500 eV and Γ. They were interpolated to 4×4×4 wavevectors, with the long-ranged forces of the Born charges. A mode's diffusivity sums its couplings to the others by the heat flux, and we gave that sum's delta function a Gaussian's standard deviation of 0.98 to 1 meV, which is four spacings of the lower half of the modes. The modes have Bose–Einstein statistics, and the structure is frozen at every temperature. Anharmonicity, the long free paths of sound waves, any electrons' heat and a film's interfaces are left out.", "known_error": "It usually reads low, and it failed its check on films. For about 55 bulk oxide glasses at room temperature, it gave a median 0.8 of the measured value, and 0.65 to 1.1 for eight in ten. About a quarter of those were measured as diffusivities, which we multiplied by our own heat capacities. For 19 oxide and nitride films the median was 0.8 too, but that range was 0.5 to 1.6, and it predicted the changes between one laboratory's films no better than assuming none. In–Zn and In–Ga–Zn oxides read 0.45 to 0.75, and no oxide of Hf or Zr could be checked. Other temperatures are nearly unchecked, and the cold values can be much lower still, as Si₃N₄'s was at 100 K.", "numerical_tests": "In tests on three to fourteen oxide cells each, other k-points, a higher cutoff or HSE06 moved the value at 300 K by under 2%. Twice the atoms moved Al₂O₃'s by 2%, and SiO₂'s by −1 ± 8%. VASP's force constants, with our own sum, agreed within 3% in two cells.", "at_300_k_w_per_m_k": 0.828, "its_standard_error_over_the_cells": 0.01, "by_cell_at_300_k_w_per_m_k": {"1": 0.77, "2": 0.854, "3": 0.817, "4": 0.86, "5": 0.816, "6": 0.851}, "thermal_diffusivity_at_300_k_mm2_per_s": 0.325, "by_temperature_w_per_m_k": {"100 K": 0.457, "150 K": 0.608, "200 K": 0.71, "250 K": 0.78, "300 K": 0.828, "400 K": 0.885, "500 K": 0.916, "600 K": 0.934}}, "minimum_thermal_conductivity": {"method": "Cahill and Pohl's formula, for comparison, with the speeds of sound from Voigt's averages of VASP's r²SCAN+rVV10 elastic constants. For those a learned potential proposed how the ions follow a strain.", "known_error": "For about 75 oxides and nitrides, the value at 300 K was a median 1.0 times the measured one, and 0.7 to 1.6 for eight in ten. Such cells' Young's moduli average about a fifth under the measured ones, so the speeds are probably a tenth low.", "longitudinal_and_transverse_speeds_km_per_s": [5.11, 2.5], "at_300_k_w_per_m_k": 0.91, "at_high_temperature_w_per_m_k": 1.0}, "thermodynamics": {"method": "Our harmonic sums over the same r²SCAN+rVV10 modes of our DFT code, at constant volume.", "known_error": "They weren't checked against measurements. They leave out anharmonicity, expansion, the glass transition and the configurational entropy.", "heat_capacity_j_per_g_k": {"100 K": 0.192, "150 K": 0.279, "200 K": 0.344, "250 K": 0.39, "300 K": 0.423, "400 K": 0.463, "500 K": 0.486, "600 K": 0.499}, "vibrational_entropy_at_300_k_j_per_k_and_mole_of_atoms": 22.3, "zero_point_energy_mev_per_atom": 60.5}, "vibrations": {"method": "Our sums over the same harmonic r²SCAN+rVV10 modes and Allen–Feldman diffusivities of our DFT code, with the cells pooled. A participation ratio is 1 where all atoms share a mode's energy equally.", "known_error": "They weren't checked against measurements. In four cells of various glasses, VASP's wavenumbers agreed within about 5 cm⁻¹ (root mean square). So small a cell describes the lowest band poorly, and overstates a localised mode's participation ratio.", "columns": ["per cent of the modes", "their mean diffusivity in mm²/s", "per cent of the conductivity at 300 K", "their mean participation ratio at Γ", "per cent of the infrared intensity at Γ, by the Born charges of every cell"], "by_wavenumber_per_cm": {"0 to 50": [2.0, 0.76, 6.0, 0.17, 0.3], "50 to 100": [9.6, 0.453, 16.6, 0.29, 1.3], "100 to 150": [12.3, 0.407, 18.8, 0.33, 2.1], "150 to 200": [9.8, 0.384, 13.8, 0.37, 4.2], "200 to 250": [8.5, 0.305, 9.1, 0.39, 5.8], "250 to 300": [8.0, 0.238, 6.4, 0.37, 10.8], "300 to 350": [7.1, 0.241, 5.4, 0.33, 12.8], "350 to 400": [6.8, 0.261, 5.2, 0.3, 15.9], "400 to 450": [7.2, 0.254, 5.0, 0.27, 17.0], "450 to 500": [6.6, 0.257, 4.4, 0.27, 11.0], "500 to 550": [6.3, 0.246, 3.7, 0.26, 6.6], "550 to 600": [5.7, 0.226, 2.7, 0.24, 4.4], "600 to 650": [4.3, 0.207, 1.7, 0.19, 3.4], "650 to 700": [3.0, 0.155, 0.8, 0.11, 2.1], "700 to 750": [2.0, 0.078, 0.2, 0.08, 1.6], "750 to 800": [0.7, 0.047, 0.0, 0.05, 0.5], "800 to 850": [0.1, 0.016, 0.0, 0.02, 0.1]}}, "dielectric_response": {"method": "Perturbation theory in r²SCAN+rVV10 by our DFT code, on a shifted 2×2×2 mesh, with the ions' part from the harmonic modes at Γ. One soft mode can dominate that part in a cell, so these are medians over every cell.", "known_error": "These weren't themselves checked against measurements. In 356 oxide cells both constants were a median 2% above those of a method in VASP, whose static constant erred by about 25% against measured oxides. That one was 1.6 to 1.8 times too high for five of nine films with much La or Zr, and only 0.4 to 0.6 of the four highest measured constants, those of Nb₂O₅, SrTa₂O₆, LaLuO₃ and a bismuth borate.", "electronic_dielectric_constant": 4.36, "static_dielectric_constant": 17.9, "mean_born_charges_e": {"In": 3.29, "O": -2.27, "Zn": 2.13, "Zr": 4.98}}, "notes_on_the_results": {"remarks": ["1 of the 6 melts showed Bragg peaks at first, and ended amorphous only when cooled again, faster."]}, "run_times": ["r²SCAN+rVV10 relaxation, perturbation theory with a field and Allen–Feldman sums in our DFT code, 6 runs (97 to 100 atoms): 507 to 864 s each on 16 vCPUs (AMD EPYC)."]}